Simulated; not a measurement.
{"formula": "Ti2Ag", "space_group": "I4/mmm", "property": "relaxed structure and ground state", "method": {"name": "OFR2", "program": "VASP 6.6.1", "in_general": "The crystal is relaxed with density functional theory in VASP, a plane-wave PAW code, using OFR2, a meta-GGA functional that takes the density's Laplacian in place of the orbitals' kinetic energy, with spin. DFT starts from a learned potential's guess (PET-MAD or PET-OMat) where that lies near the starting structure, and from the starting structure too where the guess goes far. A few collinear magnetic orders are tried wherever a moment survives, and the relaxation keeps the starting symmetry unless such an order lowers it. All this is at 0 K, for perfectly ordered crystals, without zero-point energy, spin–orbit coupling, a Hubbard U or long-range dispersion forces. VASP gives the energies, forces and stresses, and our own optimiser moves the atoms and the cell, with the stress corrected for the finite cutoff. In our tests 14 of 17 magnets with up to four atoms gave a result, for 4 to 38 core-hours each, and most larger ones hadn't after three hours on 16 CPUs. Its stress missed its energy's slope by enough to move the volumes of elemental H, Mn and Fe by 4 to 5%, and its forces on Zr were noisy by up to 0.08 eV/Å. Two elements that it doesn't take here converged in it to energies that seem too low by over 0.1 eV per atom, and a compound could do the same.", "caveats": ["In our tests this functional took one or more elements, which it isn't run on, to energies that seem too low by over 0.1 eV per atom. A compound could do the same."]}, "structure": {"cell": {"a": 2.921, "c": 11.776}, "sites": [["Ti", "4e", 0, 0, 0.3289], ["Ag", "2a", 0, 0, 0]], "relaxed_in": "OFR2", "starting_structure": "a calculated one from the Materials Project", "before_relaxation": {"space_group": "I4/mmm", "cell": {"a": 2.945, "c": 11.824}, "sites": [["Ti", "4e", 0, 0, 0.3285], ["Ag", "2a", 0, 0, 0]]}}, "values": {"volume_Å3_per_atom": 16.75, "density_g_per_cm3": 6.73, "formation_energy_eV_per_atom": -0.067, "band_gap_eV": 0.0, "magnetic_order": "none"}, "notes_on_the_results": {"notes": ["Relaxed Ti₂Ag: space group I4/mmm, 3 atoms in the primitive cell, 16.75 Å³ per atom, 6.73 g/cm³", "Neighbours: Ti has 8 Ti (4 at 2.78 and 4 at 2.92 Å) and 4 Ag at 2.89 Å [cuboctahedron]. Ag has 8 Ti at 2.89 Å and 4 Ag at 2.92 Å [cuboctahedron].", "Formation energy: −0.067 eV per atom, from hcp Ti (space group P6_3/mmc) and fcc Ag (space group Fm-3m).", "Magnetism: no moments. No lower state came from starting with parallel spins.", "Band gap (OFR2): none, so it is a metal. The density of states at the Fermi level, averaged over about 0.1 eV, is 0.57 per eV per atom."]}, "run_times": {"this_calculation": ["VASP, OFR2 single point, 3 runs (3 atoms, light settings): from 46 s (100 k-points, spin-polarised) to 76 s (512 k-points, spin-polarised) on 4 vCPUs (Intel Xeon), summing to 2.8 min.", "The learned potential PET-OMat, finite-difference Hessian to precondition DFT's relaxation, 2 runs (3 atoms): 8 to 13 s each on 4 vCPUs (Intel Xeon).", "VASP, OFR2 relaxation (3 atoms, 400 k-points, 3 steps): 1.9 min on 4 vCPUs (Intel Xeon).", "VASP, OFR2 relaxation (3 atoms, 2,352 k-points, 4 steps): 3.4 min on 16 vCPUs (Intel Xeon).", "VASP, OFR2 single point with band energies (3 atoms, 1,125 k-points, bands at 184 k-points): 71 s on 16 vCPUs (Intel Xeon).", "Together these used 93 vCPU-minutes."]}}